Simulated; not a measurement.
{"fragment": "RhF6", "formula": "RhF6", "face": "Rh(111)", "about": "Part of a network of reactions for the thermal atomic layer deposition of Rh on itself. The slab was cut from the crystal at rev-vdW-DF2's lattice (a = 3.811 Å), and is 6.6 Å thick, with its lowest 50% of atoms held. In rev-vdW-DF2's tests of this slab with Cl, CO and an adatom, a finer k-mesh than the energies' moved an energy of adsorption by up to 0.01 eV (0.6%), a wider cell (where the site was the same) by 0.04 eV (2.1%), and more held layers by 0.06 eV (3.0%), where the percentages are of those energies' mean size. The clean slab has no moment in rev-vdW-DF2, but r²SCAN+rVV10 has a magnetic state that is 3 meV an atom lower, which isn't used.", "method": "Plane-wave PAW DFT. rev-vdW-DF2 made the structures and vibrations, from starts that learned potentials proposed, and r²SCAN+rVV10, optB88-vdW and RPBE are single points on those structures. optB88-vdW is close kin to rev-vdW-DF2, so their agreement shows little, and RPBE has no dispersion, so it binds large fragments too weakly. A star marks what is adsorbed. Each fragment is alone in its cell on a clean face, where a film that grows is crowded and rough. Energies are electronic, with no zero-point energy unless they say so. The slab is Rh64, with its lowest 32 atoms held, in a cell of 1.01 nm² by 25 Å, with a dipole correction. Its k-mesh is 2×2 shifted for structures and 3×3 shifted for energies, which are extrapolated from a Gaussian smearing of 0.2 eV. Each energy had a search for lower electronic states. rev-vdW-DF2's also tested for a magnet, and the other methods have spin only where it found one. Free molecules and solids were relaxed in rev-vdW-DF2 too, in cells and meshes of their own, and each method has one cutoff for them and the slab. Atoms count as bonded within 1.22 times the sum of their covalent radii plus 0.1 Å, and hollows of different stacking aren't told apart. Wavenumbers are with the slab held still, so by the reduced mass the stretch of a bond to one of its atoms is too low, by up to about half where that atom is much the lighter.", "search": "The learned potential PET-MAD relaxed 112 starts, which were made by bringing the free molecule down onto the face, and as that could put its centre on the slab, 72 more that were docked. It then tried 96 changes to the lowest. Another learned potential relaxed 144 more starts. DFT relaxed 5 of the proposed structures. Its metal stayed off the slab. ", "known_errors": ["Against 9 binding energies of H, O and small molecules on Ru, Rh and Ir, derived from measurements, the mean absolute error was 0.33 eV (29% of the mean size) in rev-vdW-DF2, 0.49 (43%) in r²SCAN+rVV10, 0.33 (29%) in optB88-vdW and 0.29 (25%) in RPBE. In rev-vdW-DF2, all of them were too strong. RPBE's error is mostly that of NH₃ and two alkanes, which it binds too weakly or not at all. In rev-vdW-DF2, 7 differences between them of over 0.2 eV (0.61 on average) were 25% off, and 100% had the right sign. So rev-vdW-DF2 missed our pass mark (0.2 eV and 25%, with differences under 50% off and 85% right in sign). Trends between faces are barely tested. No measured case had a halogen, a precursor or a large ligand, or was on Mo or a compound.", "In all 26 whole reactions that were checked against tabulated enthalpies (of metal halides, carbonyls and RuO₄), all four methods put the way from the gaseous precursor to the film too far uphill, by a mean 1.6 to 1.9 eV a molecule (47% to 57% of the mean size). Their spread doesn't show this error, and how it's shared among the steps is unknown.", "A random 75 early fragments were searched again, about three times as hard and from another seed. In rev-vdW-DF2 that found a state over 0.1 eV lower (3% of a mean formation energy) in 6 of them, by at most 0.8 eV. The larger ones among them had had about 50 to 65 starts on PET-MAD, where later ones have 112."], "first_starts_that_became_something_else_on_PET-MAD": {"RhF5* + F*": 1}, "adsorption_energy_eV": {"reaction": "RhF6(g) → RhF6*", "unpaired_electrons_in_the_gas": 3, "rev-vdW-DF2": -4.08, "r²SCAN+rVV10": -4.72, "optB88-vdW": -4.31, "RPBE": -3.06, "range": "1.66 eV, 41% of their mean size (0.64 eV without RPBE)", "signs": "agree"}, "formation_energy_eV": {"reaction": "Rh(solid) + 6 HF(g) → RhF6* + 3 H2(g)", "rev-vdW-DF2": 3.21, "r²SCAN+rVV10": 2.58, "optB88-vdW": 2.63, "RPBE": 4.29, "range": "1.71 eV, 54% of their mean size (0.63 eV without RPBE)", "signs": "agree"}, "desorption": {"about": "Whole, by detailed balance with an ideal gas, assuming that every collision sticks with no barrier, on 15 sites a nm². It may react sooner. The adsorbate's atoms vibrate harmonically on a rigid slab, with imaginary modes and those under 50 cm⁻¹ raised to that, which understates the entropy of what is loosely bound.", "°C": [200, 300, 400], "rev-vdW-DF2_zero_point_change_on_adsorbing_eV": -0.02, "free_energy_of_adsorption_at_10_Pa_eV": {"rev-vdW-DF2": [-2.88, -2.64, -2.41], "r²SCAN+rVV10": [-3.53, -3.29, -3.05], "optB88-vdW": [-3.11, -2.87, -2.63], "RPBE": [-1.86, -1.62, -1.39]}, "log10_rate_constant_per_s": {"rev-vdW-DF2": [-26.9, -19.5, -14.4], "r²SCAN+rVV10": [-33.8, -25.2, -19.2], "optB88-vdW": [-29.3, -21.5, -16.0], "RPBE": [-16.1, -10.6, -6.7], "range": [17.7, 14.6, 12.5], "range_without_RPBE": [6.9, 5.7, 4.8]}}, "in_rev-vdW-DF2": {"bonded": "F to 1 Rh (×3)", "bonds_to_the_slab_Å": {"F2–Rh(s)": [2.06], "F5–Rh(s)": [2.06], "F7–Rh(s)": [2.06]}, "own_bonds_Å": {"Rh1–F2": 2.02, "Rh1–F3": 1.86, "Rh1–F4": 1.86, "Rh1–F5": 2.02, "Rh1–F6": 1.86, "Rh1–F7": 2.02}, "bader_charge_e": -1.28, "bader_charges_e": {"Rh1": 1.89, "F2": -0.59, "F3": -0.47, "F4": -0.47, "F5": -0.59, "F6": -0.47, "F7": -0.59}, "work_function_eV": {"clean": 5.43, "with_it": 7.61}, "d_band_centre_of_the_bonded_atoms_when_clean_eV": -1.77, "moment_of_the_cell_μB": 1.04, "largest_move_of_a_slab_atom_Å": 0.05, "wavenumbers_cm-1": "37 38 43 98 99 101 178 187 187 203 204 247 313 337 337 421 421 430 608 609 633", "poses_and_their_eV_above_it_on_the_structures_mesh": [["F to 1 Rh (×3)", 0.0], ["Rh to 1 Rh; F to 2 Rh (×3)", 0.25], ["Rh to 1 Rh; F to 1 Rh (×2); F to 2 Rh (×2)", 0.31]], "structure_Å": "Rh1 0.00 0.00 3.27; F2 0.00 1.64 2.09; F3 1.35 0.78 4.28; F4 -1.36 0.78 4.28; F5 1.42 -0.82 2.10; F6 0.00 -1.56 4.28; F7 -1.41 -0.82 2.09; Rh(s) 0.02 1.58 0.03; Rh(s) 1.40 -0.81 0.03; Rh(s) -1.35 -0.80 0.03"}, "notes_on_the_results": {"doubts": ["It has a moment, but r²SCAN+rVV10 would make the whole slab a magnet. So that method ran without spin, and its energy includes rev-vdW-DF2's change with spin, of -0.07 eV."]}, "run_times": ["a search for a fragment's poses with the learned potential PET-MAD (71 atoms): 843 s on 16 vCPUs (AMD EPYC).", "relaxations with a learned potential, and not DFT (71 atoms): 11 s on one shared H100.", "rev-vdW-DF2 relaxation of a slab, 6 runs (64 to 71 atoms): 27 to 407 s each on 16 vCPUs (AMD EPYC, Intel Xeon).", "rev-vdW-DF2 single point on a slab, with a search for lower electronic states, 4 runs (64 to 71 atoms): 18 to 485 s each on 16 vCPUs (AMD EPYC).", "r²SCAN+rVV10 single point on a slab, with a search for lower electronic states, 2 runs (64 to 71 atoms): 101 to 204 s each on 16 vCPUs (AMD EPYC).", "optB88-vdW single point on a slab, with a search for lower electronic states, 2 runs (64 to 71 atoms): 40 to 392 s each on 16 vCPUs (AMD EPYC).", "RPBE single point on a slab, with a search for lower electronic states, 2 runs (64 to 71 atoms): 29 to 272 s each on 16 vCPUs (AMD EPYC).", "rev-vdW-DF2 force constants of an adsorbate by finite differences in the DFT code, 2 runs (71 atoms): 524 to 856 s each on 16 vCPUs (AMD EPYC)."]}